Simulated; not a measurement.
{"formula": "Ca2ZnCrN4", "space_group": "Pmn2_1", "property": "orbital make-up of the electronic states", "method": {"name": "r²SCAN, with Löwdin's projections of the states", "program": "our DFT code", "known_error": "In our tests on 61 crystals, our DFT code and VASP agreed within 0.05 eV on a centre and 1 point on a share nine times in ten, but another choice of orbitals often changes a share by 10 to 60% of itself, and typically moves a centre by 0.1 eV, or by 0.3 for an early metal's d and 0.7 for a metal's p."}, "notes": ["Our DFT code projects the states on free atoms' orbitals, made orthogonal by Löwdin's method, and our own script averages over energy, so counts and shares are approximate.", "A shell's centre is the mean energy of the middle 80% of its filled states, over all its element's atoms, and its marks are the means around their 10% and 90% points. Its count includes its share of the bonds, so a formally empty shell has one too.", "What a shell has below the lowest energy that is counted, as in the 2s bands of N, O and F, is left out, so its count can be short.", "In our tests against measurement (in arXiv:1505.05245 and arXiv:2007.11150), r²SCAN put the d states of Zn and Cd 1.6 to 3.2 eV too high.", "Energies are from the valence-band top, and states are counted down to −12 eV, or −17 for Zn 3d. A shell may have gaps between its marks, so its centre is a mean and needn't be a level. Weight in a distant band can pull a mark far out, and the centre too.", "The shares of the highest filled and the lowest empty state are means over any states that are degenerate with them. Those within 0.3 eV can differ, since a flatter band nearby can outweigh that state.", "The rest of the states lies in shells that aren't named, such as most elements' outer s, or in no orbital, as between the atoms. Most metals' empty p shells aren't projected on, so their neighbours' counts and shares take in part of that weight.", "The empty d shell of Ca is projected on for the shares, and not for the counts.", "The d shell of Ca is wide enough to take in part of the neighbours' states, so its weight in the filled states can be too high.", "The remaining notes are on the crystal's structure and ground state.", "The gap in r²SCAN is typically 20 to 30% too narrow, by our tests."], "values": {"filled_shells": {"Zn 3d": {"electrons_per_atom": 9.9, "centre_eV": -6.31, "lower_mark_eV": -6.5, "upper_mark_eV": -4.9}, "Cr 3d": {"electrons_per_atom": 4.2, "centre_eV": -3.59, "lower_mark_eV": -5.1, "upper_mark_eV": -2.4}, "N 2p": {"electrons_per_atom": 4.4, "centre_eV": -2.45, "lower_mark_eV": -5.0, "upper_mark_eV": -0.5}}, "shares_within_0.3_eV_of_the_valence_band_top_percent": {"N 2p": 88, "Ca 3d": 5, "Cr 3d": 2, "Zn 3d": 2, "the rest": 3}, "shares_within_0.3_eV_of_the_conduction_band_bottom_percent": {"Cr 3d": 54, "N 2p": 16, "Ca 3d": 14, "the rest": 16}, "shares_of_the_highest_filled_state_percent": {"N 2p": 90, "Ca 3d": 5, "Zn 3d": 2, "Cr 3d": 1, "the rest": 1}, "shares_of_the_lowest_empty_state_percent": {"Cr 3d": 54, "Ca 3d": 16, "N 2p": 11, "the rest": 18}}, "structure": {"cell": {"a": 6.658, "b": 5.703, "c": 5.57}, "sites": [["Ca", "4b", 0.2474, 0.2279, 0], ["Zn", "2a", 0, 0.7674, 0.0194], ["Cr", "2a", 0, 0.2055, 0.5236], ["N", "2a", 0, 0.0414, 0.2633], ["N", "2a", 0, 0.9977, 0.7478], ["N", "4b", 0.2215, 0.3647, 0.5513]], "relaxed_in": "r²SCAN", "starting_structure": "a calculated one from the Alexandria database"}, "ground_state": {"method": "r²SCAN", "program": "our DFT code", "energy_above_hull_meV_per_atom": 48, "magnetic_order": "none"}, "run_times": {"this_property": ["Our DFT code, r²SCAN single point with density of states, 2 runs (16 atoms, 100 k-points, 900-point k-mesh for the density of states): 40 to 52 s each on 16 vCPUs (AMD EPYC).", "Of these, the runs added for the analysis of the shells (methods run: r²SCAN) used 11 vCPU-minutes.", "Of these, the runs added for the analysis of the band edges (methods run: r²SCAN) used 14 vCPU-minutes.", "A calculation may also rest on runs that weren't added for it."]}}